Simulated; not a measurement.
{"formula": "BaMg2Pt2", "space_group": "I4/mmm", "property": "surface energy and work function", "of": {"face": "(1 0 1)", "termination": "half a plane of Ba, with Mg at 1.03 Å beneath it as cut"}, "method": {"name": "r²SCAN on a slab", "program": "dft", "known_error": "In our r²SCAN tests, work functions were 0.2 eV too low on average and up to 0.7 (37 faces of 16 crystals), and five elements' mean surface energies within 21% of measurement; compounds' are untested."}, "notes": ["The surface stress is rough: in our test on one face of a metal, it went from 0.8 to 1.9 N/m with the mesh and the thickness.", "The cut leaves half of one plane on each side, and a face that ends in a whole plane can have very different values.", "The cut breaks 14.4 Ba–Mg (3.70 Å), 14.4 Ba–Pt (3.38 Å), 7.2 Mg–Mg (3.09 Å) and 7.2 Mg–Pt (2.71 Å) bonds per nm², for the two new faces together.", "The slab is bare and stoichiometric. A learned potential (PET-OMat) chose its cut and starting positions, from which r²SCAN relaxed it. A reconstruction may have been missed, and no other thickness was tried.", "The values leave out spin–orbit coupling."], "values": {"surface_energy_J_per_m2": 0.94, "work_function_eV": 2.25, "tensile_surface_stress_averaged_over_directions_N_per_m": 0.9, "outer_atoms_move_out_from_slab_middle_A": {"Ba": -0.17}}, "structure": {"cell": {"a": 4.367, "c": 11.923}, "sites": [["Ba", "2a", 0, 0, 0], ["Mg", "4d", 0, 0.5, 0.25], ["Pt", "4e", 0, 0, 0.385]], "relaxed_in": "r²SCAN", "starting_structure": "a calculated one from the Open Quantum Materials Database", "slab": {"atoms": 40, "thickness_A": 16.4, "surface_cell": {"a": 6.71, "b": 8.73, "gamma": 71.0}}}, "ground_state": {"method": "r²SCAN", "program": "dft", "energy_above_hull_meV_per_atom": 0, "magnetic_order": "none"}, "notes_on_the_results": {"notes": ["Another cut of this face gives 0.99 J/m², as the mean of its two sides."]}, "run_times": {"this_property": ["The learned potential PET-OMat, first guess at the structure, which DFT may not use (5 atoms): 9 s on 4 vCPUs (AMD EPYC).", "The learned potential PET-OMat, screening and relaxations of candidate slabs, 3 runs (at most 112 atoms): from 29 s (1 face) to 2.5 min (12 faces) on 16 vCPUs, summing to 3.5 min.", "r²SCAN relaxation in a fixed cell, 5 runs (cell with vacuum): from 11 s (15 atoms, 81 k-points, 4 steps) to 59 s (40 atoms, 30 k-points, 5 steps) on 16 vCPUs, summing to 2.8 min.", "r²SCAN single point, 7 runs: from 15 s (15 atoms, 169 k-points, cell with vacuum) to 64 s (25 atoms, 78 k-points, cell with vacuum) on 16 vCPUs, summing to 5.5 min.", "r²SCAN single point, 3 runs (5 atoms): from 35 s (1,794 k-points) to 82 s (2,704 k-points) on 4 vCPUs, summing to 2.9 min.", "Together these used 3.3 vCPU-hours.", "These runs were for 5 cuts of its faces together."]}}